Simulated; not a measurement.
{"material": "amorphous Ta₀.₉Al₀.₁O₁.₇₅N₀.₄₄ on Si", "family": "amorphous insulators on silicon, germanium and other cubic channels", "design": {"channel": "Si", "host": "Ta", "guest": "Al", "share": 0.1, "nitrogen": 0.2}, "what": "one periodic stack of amorphous Ta₀.₉Al₀.₁O₁.₇₅N₀.₄₄ and Si(001), with two interfaces", "formula": "Al4Ta33N19O76Si88", "method": "A stack is periodic, with two abrupt interfaces on Si(001), and has no native oxide, interlayer, hydrogen or fixed charge. The insulator has just enough extra anions to take the electrons of the faces' cut bonds. The insulator was melted and quenched between the faces by the learned potential PET-MAD, with every mass set to 25 u, under restraints that keep the channel whole, its back bonds free of anions, the anions apart and the film unpolarised. Then r²SCAN relaxed it for up to about eight steps at one k-point, with the channel's inner planes held, and lined up the two sides by the potentials at their atoms. The insulator's edges are medians over 6 cells of the glass alone, which PET-MAD quenched and r²SCAN relaxed. They are from PBE0 with 1/ε∞ of exact exchange, in one snapshot of PET-MAD's zero-point and 300 K vibrations. The channel's edges are HSE06's at r²SCAN's lattice, with the valence edge raised as spin–orbit coupling raises r²SCAN's. The code is our DFT code, but for the channel's lattice and spin–orbit shift and the glass's ε∞, which are VASP's.", "check_against_measurements": {"summary": "This method failed its check, against internal photoemission from one group on 12 channels and photoemission from seven groups on silicon. Between channels, a change in the insulator's conduction edge over the channel's valence edge was 0.68 eV off (root mean square), where 0.5 was allowed and predicting no change gives 0.70. A change of insulator was 0.69 eV off for electrons, against 0.64, and 0.87 for holes, against 0.92. Without silica, both were about twice as far off as predicting no change. Against internal photoemission, the conduction edges of insulators other than silica lay 0.5 eV too low on silicon, on average, and 0.5 eV too high on germanium. Barriers for holes were 0.7 eV too high on average, and Al₂O₃'s and HfO₂'s on silicon 0.9 to 2.3 eV too high. Nine of the alloy channels weren't compared, SiGe among them. The channel's gap, which the barrier for electrons subtracts, is unchecked, as are the density, the permittivity and the bonds.", "properties": {}}, "caveats": ["The potential feels no long-range field, and it sets where the ions near the interface end up, and so the interface's dipole. Melting eight pairs again in r²SCAN moved their mean barriers by up to 0.7 eV, and the standard errors leave that out.", "A stack has a gap if r²SCAN gives it over 0.3 eV at its one k-point. The others are averaged in, and the mean is unsound if they are the majority.", "By our own rule, a cell is partly crystallised if its cations' strongest Bragg peak is over half a perfect crystal's. Glassy ones have 0.15 to 0.4 of it, and some lie between.", "The hybrid's gaps of these glasses can miss those of real films by about 2 eV either way. Silica's is 9.9 eV against a measured 8.9 (Afanas'ev and Stesmans, 2000)."], "against_photoemission": "This very pair wasn't compared. In the check's Ta₂O₅ on Si, the barrier for holes is 0.53 eV above one group's measured value. Nitrogen moves the valence edge, and this design may miss by another amount.", "this_stack": {"electron_barrier_ev": 0.47, "hole_barrier_ev": 2.756, "r2scan_gap_at_one_k_point_ev": 0.936}, "mean_of_all_stacks": {"electron_barrier_ev": 0.437, "hole_barrier_ev": 2.794, "percent_with_a_gap": 80.0}, "partly_crystallised": false, "strongest_bragg_peak_of_the_cations": 0.256, "mean_atom_of_the_channel_faces": {"bonds_to_insulator_anions": 2.0, "bonds_to_insulator_cations": 0.0, "bonds_along_the_face": 0.0, "share_with_under_four_bonds": 0.0}, "largest_force_left_ev_angstrom": 0.442, "quench_ps": 13.8, "structure_from_learned_potential": {"lattice_angstrom": [[10.88, 0.0, 0.0], [0.0, 10.88, 0.0], [0.0, 0.0, 31.61]], "sites_fractional": [["Si", 0.0079, 0.9925, 0.4203], ["Si", 0.1992, 0.2036, 0.4293], ["Si", 0.0155, 0.5207, 0.4323], ["Si", 0.2198, 0.7346, 0.4289], ["Si", 0.5264, 0.0396, 0.4302], ["Si", 0.729, 0.2495, 0.4387], ["Si", 0.4958, 0.4947, 0.4408], ["Si", 0.791, 0.807, 0.4315], ["Si", 0.1148, 0.37, 0.3891], ["Si", 0.3719, 0.1323, 0.3878], ["Si", 0.1261, 0.8655, 0.3789], ["Si", 0.376, 0.6232, 0.3931], ["Si", 0.6191, 0.3786, 0.3916], ["Si", 0.8727, 0.1377, 0.3906], ["Si", 0.632, 0.8896, 0.3886], ["Si", 0.8705, 0.6323, 0.3914], ["Si", 0.996, 0.2509, 0.344], ["Si", 0.2543, 0.0015, 0.343], ["Si", 0.9928, 0.7419, 0.3421], ["Si", 0.2521, 0.4971, 0.3473], ["Si", 0.4997, 0.2555, 0.3451], ["Si", 0.7547, 0.0092, 0.3444], ["Si", 0.5023, 0.7514, 0.3479], ["Si", 0.7472, 0.5026, 0.3476], ["Si", 0.125, 0.125, 0.3012], ["Si", 0.375, 0.375, 0.3012], ["Si", 0.125, 0.625, 0.3012], ["Si", 0.375, 0.875, 0.3012], ["Si", 0.625, 0.125, 0.3012], ["Si", 0.875, 0.375, 0.3012], ["Si", 0.625, 0.625, 0.3012], ["Si", 0.875, 0.875, 0.3012], ["Si", 0.0, 0.0, 0.2581], ["Si", 0.25, 0.25, 0.2581], ["Si", 0.0, 0.5, 0.2581], ["Si", 0.25, 0.75, 0.2581], ["Si", 0.5, 0.0, 0.2581], ["Si", 0.75, 0.25, 0.2581], ["Si", 0.5, 0.5, 0.2581], ["Si", 0.75, 0.75, 0.2581], ["Si", 0.125, 0.375, 0.2151], ["Si", 0.375, 0.125, 0.2151], ["Si", 0.125, 0.875, 0.2151], ["Si", 0.375, 0.625, 0.2151], ["Si", 0.625, 0.375, 0.2151], ["Si", 0.875, 0.125, 0.2151], ["Si", 0.625, 0.875, 0.2151], ["Si", 0.875, 0.625, 0.2151], ["Si", 0.0, 0.25, 0.1721], ["Si", 0.25, 0.0, 0.1721], ["Si", 0.0, 0.75, 0.1721], ["Si", 0.25, 0.5, 0.1721], ["Si", 0.5, 0.25, 0.1721], ["Si", 0.75, 0.0, 0.1721], ["Si", 0.5, 0.75, 0.1721], ["Si", 0.75, 0.5, 0.1721], ["Si", 0.125, 0.125, 0.1291], ["Si", 0.375, 0.375, 0.1291], ["Si", 0.125, 0.625, 0.1291], ["Si", 0.375, 0.875, 0.1291], ["Si", 0.625, 0.125, 0.1291], ["Si", 0.875, 0.375, 0.1291], ["Si", 0.625, 0.625, 0.1291], ["Si", 0.875, 0.875, 0.1291], ["Si", 0.0052, 0.9949, 0.0856], ["Si", 0.2538, 0.2497, 0.0866], ["Si", 0.998, 0.4998, 0.086], ["Si", 0.2521, 0.7514, 0.0839], ["Si", 0.4974, 0.9993, 0.0866], ["Si", 0.7523, 0.253, 0.0857], ["Si", 0.4949, 0.5011, 0.0855], ["Si", 0.7523, 0.7494, 0.0874], ["Si", 0.132, 0.3787, 0.0456], ["Si", 0.3722, 0.1218, 0.0427], ["Si", 0.1339, 0.8807, 0.0389], ["Si", 0.3687, 0.6181, 0.0397], ["Si", 0.6239, 0.381, 0.0429], ["Si", 0.8832, 0.1254, 0.0452], ["Si", 0.6292, 0.8756, 0.0463], ["Si", 0.8724, 0.6265, 0.0431], ["Si", 0.0246, 0.2395, 0.005], ["Si", 0.227, 0.0406, 0.9926], ["Si", 0.0217, 0.7291, 0.0027], ["Si", 0.2228, 0.5081, 0.9939], ["Si", 0.5267, 0.2226, 0.0054], ["Si", 0.7388, 0.0184, 0.0047], ["Si", 0.5093, 0.7457, 0.0049], ["Si", 0.7189, 0.532, 0.0001], ["N", 0.9827, 0.4732, 0.4818], ["O", 0.6277, 0.5312, 0.6847], ["O", 0.4764, 0.9753, 0.584], ["Ta", 0.7019, 0.7158, 0.7707], ["O", 0.6824, 0.5325, 0.8671], ["O", 0.4863, 0.6774, 0.545], ["O", 0.2019, 0.4909, 0.7196], ["O", 0.1667, 0.0518, 0.853], ["Ta", 0.4617, 0.1524, 0.9077], ["O", 0.0093, 0.0275, 0.914], ["O", 0.6663, 0.8871, 0.77], ["O", 0.1586, 0.0458, 0.7641], ["Ta", 0.3956, 0.826, 0.9073], ["O", 0.7883, 0.9724, 0.9593], ["Ta", 0.4155, 0.1562, 0.6908], ["O", 0.6278, 0.1383, 0.4486], ["O", 0.9245, 0.3999, 0.563], ["O", 0.3196, 0.8632, 0.8543], ["O", 0.6571, 0.8778, 0.6488], ["O", 0.0228, 0.588, 0.812], ["O", 0.1836, 0.0583, 0.6142], ["O", 0.5921, 0.2067, 0.8739], ["O", 0.1448, 0.3406, 0.5602], ["O", 0.9716, 0.861, 0.593], ["O", 0.9945, 0.7847, 0.8769], ["Ta", 0.1829, 0.593, 0.6625], ["N", 0.7477, 0.492, 0.9489], ["Ta", 0.8912, 0.9012, 0.917], ["O", 0.27, 0.6244, 0.7894], ["O", 0.2822, 0.589, 0.616], ["O", 0.7719, 0.7261, 0.7149], ["Ta", 0.02, 0.041, 0.7304], ["O", 0.0741, 0.7161, 0.6498], ["N", 0.5016, 0.6851, 0.895], ["N", 0.3935, 0.2418, 0.556], ["O", 0.7539, 0.7756, 0.9058], ["O", 0.4987, 0.7127, 0.6302], ["O", 0.009, 0.1966, 0.7088], ["Ta", 0.7864, 0.1976, 0.6554], ["Ta", 0.0614, 0.4962, 0.5322], ["N", 0.0182, 0.4033, 0.7512], ["Ta", 0.2152, 0.9333, 0.811], ["N", 0.0918, 0.4232, 0.6487], ["O", 0.66, 0.3048, 0.6397], ["Al", 0.976, 0.7367, 0.8241], ["O", 0.2682, 0.4353, 0.951], ["O", 0.2352, 0.7726, 0.9242], ["N", 0.3139, 0.2195, 0.8894], ["Ta", 0.6441, 0.9434, 0.5964], ["O", 0.4279, 0.5343, 0.7363], ["Ta", 0.1199, 0.3398, 0.7008], ["O", 0.6161, 0.6478, 0.982], ["O", 0.1848, 0.5639, 0.8862], ["Ta", 0.3891, 0.816, 0.6685], ["O", 0.4771, 0.4656, 0.5966], ["Ta", 0.1517, 0.132, 0.9088], ["O", 0.2622, 0.0178, 0.5367], ["O", 0.0909, 0.2982, 0.9019], ["Ta", 0.3064, 0.3537, 0.5177], ["Ta", 0.089, 0.6779, 0.9188], ["O", 0.6624, 0.3302, 0.5547], ["O", 0.8222, 0.7335, 0.8102], ["Ta", 0.6372, 0.6826, 0.5154], ["O", 0.7721, 0.3233, 0.4801], ["Ta", 0.5316, 0.5327, 0.837], ["O", 0.9082, 0.898, 0.4442], ["Ta", 0.2703, 0.9788, 0.4796], ["O", 0.4073, 0.4554, 0.8692], ["Al", 0.7877, 0.4067, 0.5287], ["O", 0.4261, 0.4105, 0.4778], ["O", 0.123, 0.6245, 0.4387], ["Ta", 0.539, 0.312, 0.594], ["Ta", 0.1058, 0.8934, 0.6279], ["O", 0.8042, 0.0275, 0.8681], ["Ta", 0.7025, 0.0372, 0.7464], ["O", 0.5593, 0.4107, 0.7974], ["O", 0.1974, 0.3919, 0.8263], ["N", 0.7174, 0.8254, 0.559], ["O", 0.2694, 0.8359, 0.6204], ["O", 0.5604, 0.0664, 0.7165], ["Ta", 0.6603, 0.6409, 0.9151], ["N", 0.5223, 0.7615, 0.7116], ["O", 0.7791, 0.2965, 0.7143], ["Ta", 0.7488, 0.1733, 0.8482], ["O", 0.6722, 0.1331, 0.7943], ["O", 0.8219, 0.2836, 0.8903], ["Ta", 0.1466, 0.5025, 0.786], ["O", 0.4871, 0.9822, 0.9031], ["N", 0.1264, 0.1538, 0.9769], ["N", 0.2828, 0.713, 0.6999], ["O", 0.7469, 0.5206, 0.7623], ["O", 0.4776, 0.248, 0.9575], ["O", 0.8872, 0.0174, 0.7654], ["Ta", 0.8516, 0.7148, 0.5773], ["Al", 0.0286, 0.3362, 0.6014], ["O", 0.4449, 0.9934, 0.4707], ["O", 0.4467, 0.8235, 0.9677], ["O", 0.0062, 0.6429, 0.5574], ["N", 0.1118, 0.6134, 0.9794], ["O", 0.9613, 0.5454, 0.9046], ["Ta", 0.5627, 0.4373, 0.7335], ["O", 0.0491, 0.9407, 0.6823], ["Ta", 0.6521, 0.6966, 0.6716], ["O", 0.7912, 0.6683, 0.6289], ["O", 0.7194, 0.7874, 0.4756], ["O", 0.727, 0.0906, 0.6082], ["N", 0.4416, 0.179, 0.6322], ["O", 0.2538, 0.2297, 0.701], ["Ta", 0.3952, 0.7096, 0.7547], ["O", 0.3411, 0.8692, 0.7734], ["O", 0.9429, 0.331, 0.974], ["O", 0.8436, 0.2857, 0.8095], ["N", 0.541, 0.6702, 0.7972], ["Ta", 0.849, 0.3786, 0.7603], ["O", 0.2782, 0.0208, 0.9428], ["O", 0.7994, 0.0614, 0.6927], ["Ta", 0.3404, 0.0912, 0.5871], ["N", 0.1309, 0.0651, 0.4473], ["O", 0.9315, 0.2331, 0.6287], ["O", 0.0835, 0.8336, 0.8004], ["Al", 0.4269, 0.6183, 0.5919], ["O", 0.3607, 0.9787, 0.6851], ["O", 0.5858, 0.5826, 0.4688], ["Ta", 0.8873, 0.4049, 0.9245], ["N", 0.2442, 0.8156, 0.4736], ["O", 0.6337, 0.1215, 0.9955], ["N", 0.9721, 0.7934, 0.9565], ["O", 0.2373, 0.5157, 0.5214], ["N", 0.4988, 0.294, 0.7147], ["N", 0.7597, 0.5826, 0.5402], ["Ta", 0.2484, 0.4011, 0.8893], ["O", 0.2357, 0.2541, 0.4774]]}, "structure_after_r2scan": {"lattice_angstrom": [[10.88, 0.0, 0.0], [0.0, 10.88, 0.0], [0.0, 0.0, 31.61]], "sites_fractional": [["Si", 0.0072, 0.9873, 0.4189], ["Si", 0.203, 0.1978, 0.4274], ["Si", 0.0185, 0.5163, 0.4323], ["Si", 0.22, 0.7313, 0.4281], ["Si", 0.5274, 0.0365, 0.4275], ["Si", 0.7341, 0.2404, 0.4348], ["Si", 0.5024, 0.4862, 0.4393], ["Si", 0.7912, 0.8022, 0.4305], ["Si", 0.1178, 0.3677, 0.3892], ["Si", 0.3733, 0.1291, 0.3856], ["Si", 0.1262, 0.8609, 0.378], ["Si", 0.3791, 0.6199, 0.3944], ["Si", 0.6234, 0.3739, 0.3901], ["Si", 0.8748, 0.1322, 0.3889], ["Si", 0.6331, 0.8857, 0.3879], ["Si", 0.872, 0.6282, 0.3919], ["Si", 0.9968, 0.2504, 0.3436], ["Si", 0.2529, 0.9988, 0.3423], ["Si", 0.9914, 0.7394, 0.3416], ["Si", 0.2534, 0.4967, 0.3474], ["Si", 0.5004, 0.2547, 0.3439], ["Si", 0.7539, 0.0067, 0.3436], ["Si", 0.502, 0.7491, 0.3478], ["Si", 0.7482, 0.5019, 0.3467], ["Si", 0.125, 0.125, 0.3012], ["Si", 0.375, 0.375, 0.3012], ["Si", 0.125, 0.625, 0.3012], ["Si", 0.375, 0.875, 0.3012], ["Si", 0.625, 0.125, 0.3012], ["Si", 0.875, 0.375, 0.3012], ["Si", 0.625, 0.625, 0.3012], ["Si", 0.875, 0.875, 0.3012], ["Si", 0.0, 0.0, 0.2581], ["Si", 0.25, 0.25, 0.2581], ["Si", 0.0, 0.5, 0.2581], ["Si", 0.25, 0.75, 0.2581], ["Si", 0.5, 0.0, 0.2581], ["Si", 0.75, 0.25, 0.2581], ["Si", 0.5, 0.5, 0.2581], ["Si", 0.75, 0.75, 0.2581], ["Si", 0.125, 0.375, 0.2151], ["Si", 0.375, 0.125, 0.2151], ["Si", 0.125, 0.875, 0.2151], ["Si", 0.375, 0.625, 0.2151], ["Si", 0.625, 0.375, 0.2151], ["Si", 0.875, 0.125, 0.2151], ["Si", 0.625, 0.875, 0.2151], ["Si", 0.875, 0.625, 0.2151], ["Si", 0.0, 0.25, 0.1721], ["Si", 0.25, 0.0, 0.1721], ["Si", 0.0, 0.75, 0.1721], ["Si", 0.25, 0.5, 0.1721], ["Si", 0.5, 0.25, 0.1721], ["Si", 0.75, 0.0, 0.1721], ["Si", 0.5, 0.75, 0.1721], ["Si", 0.75, 0.5, 0.1721], ["Si", 0.125, 0.125, 0.1291], ["Si", 0.375, 0.375, 0.1291], ["Si", 0.125, 0.625, 0.1291], ["Si", 0.375, 0.875, 0.1291], ["Si", 0.625, 0.125, 0.1291], ["Si", 0.875, 0.375, 0.1291], ["Si", 0.625, 0.625, 0.1291], ["Si", 0.875, 0.875, 0.1291], ["Si", 0.0051, 0.9946, 0.0852], ["Si", 0.2526, 0.2503, 0.0861], ["Si", 0.9976, 0.4992, 0.0858], ["Si", 0.2502, 0.7515, 0.0837], ["Si", 0.4961, 0.0007, 0.0862], ["Si", 0.7511, 0.2524, 0.0855], ["Si", 0.493, 0.5008, 0.0853], ["Si", 0.7503, 0.7508, 0.0873], ["Si", 0.1275, 0.3752, 0.0441], ["Si", 0.371, 0.1229, 0.0412], ["Si", 0.1316, 0.8785, 0.0374], ["Si", 0.3629, 0.6152, 0.0392], ["Si", 0.6186, 0.3774, 0.0424], ["Si", 0.8805, 0.1233, 0.0446], ["Si", 0.6258, 0.8761, 0.0455], ["Si", 0.8698, 0.6261, 0.0431], ["Si", 0.0203, 0.2346, 0.0033], ["Si", 0.2259, 0.0377, 0.9922], ["Si", 0.017, 0.7264, 0.0013], ["Si", 0.2156, 0.5054, 0.9925], ["Si", 0.525, 0.2207, 0.0021], ["Si", 0.7366, 0.0172, 0.0039], ["Si", 0.5021, 0.7455, 0.0058], ["Si", 0.7127, 0.5316, 0.0021], ["N", 0.9868, 0.4619, 0.4816], ["O", 0.6309, 0.5059, 0.6875], ["O", 0.4873, 0.9564, 0.5843], ["Ta", 0.6663, 0.7521, 0.7677], ["O", 0.674, 0.5317, 0.8697], ["O", 0.5046, 0.6627, 0.5467], ["O", 0.1903, 0.4799, 0.7189], ["O", 0.1721, 0.0308, 0.8523], ["Ta", 0.4554, 0.1429, 0.9041], ["O", 0.0041, 0.0162, 0.91], ["O", 0.6523, 0.9229, 0.7653], ["O", 0.1628, 0.0222, 0.7615], ["Ta", 0.3817, 0.8181, 0.9068], ["O", 0.7868, 0.9726, 0.9579], ["Ta", 0.4458, 0.1424, 0.6885], ["O", 0.6295, 0.1337, 0.4462], ["O", 0.9432, 0.377, 0.5612], ["O", 0.3145, 0.8336, 0.8511], ["O", 0.6748, 0.8472, 0.6492], ["O", 0.9999, 0.5771, 0.8056], ["O", 0.2023, 0.035, 0.6144], ["O", 0.5784, 0.1865, 0.8652], ["O", 0.163, 0.3159, 0.5572], ["O", 0.9857, 0.8381, 0.5928], ["O", 0.9744, 0.7682, 0.8745], ["Ta", 0.1982, 0.5677, 0.6598], ["N", 0.7368, 0.4908, 0.9507], ["Ta", 0.8822, 0.8924, 0.9157], ["O", 0.2565, 0.5999, 0.7875], ["O", 0.3025, 0.5616, 0.6141], ["O", 0.7702, 0.6992, 0.7211], ["Ta", 0.0315, 0.0127, 0.7243], ["O", 0.0893, 0.6842, 0.6441], ["N", 0.4902, 0.6749, 0.8962], ["N", 0.4192, 0.2284, 0.5536], ["O", 0.7377, 0.7773, 0.9055], ["O", 0.5146, 0.691, 0.6332], ["O", 0.0476, 0.162, 0.6989], ["Ta", 0.8035, 0.1516, 0.6498], ["Ta", 0.0747, 0.4769, 0.5309], ["N", 0.0223, 0.3585, 0.7501], ["Ta", 0.2079, 0.9115, 0.81], ["N", 0.1126, 0.3935, 0.6459], ["O", 0.6855, 0.2718, 0.6367], ["Al", 0.9521, 0.7256, 0.8207], ["O", 0.2589, 0.4297, 0.9497], ["O", 0.2178, 0.7722, 0.9224], ["N", 0.3069, 0.2131, 0.8873], ["Ta", 0.654, 0.9103, 0.5968], ["O", 0.4295, 0.5102, 0.7368], ["Ta", 0.1395, 0.3157, 0.6994], ["O", 0.6119, 0.6486, 0.9837], ["O", 0.1741, 0.558, 0.8849], ["Ta", 0.4115, 0.7986, 0.6709], ["O", 0.5139, 0.4528, 0.5973], ["Ta", 0.1469, 0.1194, 0.908], ["O", 0.2714, 0.0159, 0.5367], ["O", 0.0853, 0.2829, 0.9004], ["Ta", 0.321, 0.3335, 0.5164], ["Ta", 0.0767, 0.6687, 0.9164], ["O", 0.6869, 0.3136, 0.5517], ["O", 0.7996, 0.7431, 0.8048], ["Ta", 0.6533, 0.6641, 0.5153], ["O", 0.7849, 0.3104, 0.476], ["Ta", 0.5214, 0.5351, 0.8409], ["O", 0.9072, 0.8943, 0.4433], ["Ta", 0.2727, 0.9825, 0.4785], ["O", 0.3937, 0.4485, 0.8684], ["Al", 0.8105, 0.3916, 0.5243], ["O", 0.4336, 0.3971, 0.475], ["O", 0.123, 0.6224, 0.4401], ["Ta", 0.5649, 0.2965, 0.5913], ["Ta", 0.1267, 0.87, 0.6256], ["O", 0.7958, 0.0169, 0.8652], ["Ta", 0.7349, 0.053, 0.737], ["O", 0.5531, 0.4097, 0.803], ["O", 0.1786, 0.3837, 0.8274], ["N", 0.7348, 0.7976, 0.5598], ["O", 0.2919, 0.8142, 0.6216], ["O", 0.6276, 0.0714, 0.6897], ["Ta", 0.6505, 0.6399, 0.9174], ["N", 0.5354, 0.7438, 0.7151], ["O", 0.81, 0.2225, 0.7124], ["Ta", 0.7486, 0.1665, 0.8475], ["O", 0.7044, 0.1605, 0.7848], ["O", 0.7921, 0.2726, 0.8943], ["Ta", 0.1241, 0.4824, 0.7845], ["O", 0.4721, 0.9711, 0.8983], ["N", 0.1205, 0.1453, 0.9751], ["N", 0.2957, 0.6928, 0.697], ["O", 0.7528, 0.4392, 0.7591], ["O", 0.4793, 0.2413, 0.953], ["O", 0.8989, 0.0177, 0.7631], ["Ta", 0.8677, 0.689, 0.579], ["Al", 0.0458, 0.3073, 0.5988], ["O", 0.4462, 0.9892, 0.4679], ["O", 0.4391, 0.8164, 0.9667], ["O", 0.0221, 0.6221, 0.5576], ["N", 0.1038, 0.6095, 0.9774], ["O", 0.9506, 0.5305, 0.9034], ["Ta", 0.5717, 0.4165, 0.7402], ["O", 0.0831, 0.9, 0.6818], ["Ta", 0.6706, 0.6649, 0.6735], ["O", 0.8033, 0.6364, 0.6308], ["O", 0.7226, 0.7764, 0.4752], ["O", 0.7465, 0.0524, 0.6024], ["N", 0.4531, 0.1747, 0.6302], ["O", 0.2861, 0.2243, 0.6993], ["Ta", 0.3819, 0.6788, 0.7552], ["O", 0.331, 0.841, 0.7709], ["O", 0.9374, 0.3252, 0.9722], ["O", 0.8808, 0.2626, 0.8204], ["N", 0.5306, 0.668, 0.7981], ["Ta", 0.8577, 0.3087, 0.7633], ["O", 0.2775, 0.0161, 0.9422], ["O", 0.8519, 0.0111, 0.6871], ["Ta", 0.3579, 0.0767, 0.5862], ["N", 0.1296, 0.0624, 0.4447], ["O", 0.9451, 0.2014, 0.6233], ["O", 0.0702, 0.8183, 0.7997], ["Al", 0.4479, 0.5988, 0.5932], ["O", 0.3978, 0.9672, 0.6879], ["O", 0.5967, 0.5666, 0.4688], ["Ta", 0.8677, 0.3981, 0.9252], ["N", 0.2419, 0.8216, 0.471], ["O", 0.6336, 0.1209, 0.9928], ["N", 0.9613, 0.7864, 0.955], ["O", 0.2477, 0.4956, 0.5187], ["N", 0.5244, 0.264, 0.7234], ["N", 0.7799, 0.5646, 0.5391], ["Ta", 0.2364, 0.3914, 0.8887], ["O", 0.2545, 0.2286, 0.4765]]}, "definitions": "The barrier for holes is the channel's valence edge less the insulator's, and that for electrons is the insulator's conduction edge less the channel's. By our own rule, the glass's valence edge passes over one filled level for every 20 anions, which in oxides usually puts it 0.2 to 0.7 eV under the highest, and with nitrogen can put it further. Its conduction edge passes over up to as many empty levels that are spread over fewer than ten atoms.", "run_times": ["r²SCAN and HSE06 on the channel's crystal in our DFT code (8 atoms): 26 s on 16 vCPUs (Intel Xeon).", "melt, quench and vibrations of the glass with PET-MAD, 6 runs (102 atoms): 2,300 to 2,448 s each on 4 vCPUs (AMD EPYC).", "r²SCAN relaxation of the glass in our DFT code, 6 runs (102 atoms): 252 to 1,337 s each on 16 vCPUs (AMD EPYC, Intel Xeon).", "levels of the glass in our DFT code, once with HSE06 and twice with dielectric-dependent PBE0, 6 runs (102 atoms): 304 to 1,390 s each on 16 vCPUs (AMD EPYC, Intel Xeon).", "melt and quench of the insulator on the channel with PET-MAD, 10 runs (220 atoms): 478 to 1,344 s each on 16 vCPUs (AMD EPYC, Intel Xeon).", "r²SCAN relaxation of the stack in our DFT code, 10 runs (220 atoms): 142 to 582 s each on 16 vCPUs (AMD EPYC, Intel Xeon)."]}